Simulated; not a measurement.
{"formula": "La2Ru", "space_group": "Pnma", "property": "orbital make-up of the electronic states", "method": {"name": "r²SCAN, with Löwdin's projections of the states", "program": "our DFT code", "known_error": "In our tests on 61 crystals, our DFT code and VASP agreed within 0.05 eV on a centre and 1 point on a share nine times in ten, but another choice of orbitals often changes a share by 10 to 60% of itself, and typically moves a centre by 0.1 eV, or by 0.3 for an early metal's d and 0.7 for a metal's p."}, "notes": ["Our DFT code projects the states on free atoms' orbitals, made orthogonal by Löwdin's method, and our own script averages over energy, so counts and shares are approximate.", "A shell's centre is the mean energy of the middle 80% of its filled states, over all its element's atoms, and its marks are the means around their 10% and 90% points. Its count includes its share of the bonds, so a formally empty shell has one too.", "Energies are from the Fermi level, and states are counted down to −12 eV, or −17 for La 5d. A shell may have gaps between its marks, so its centre is a mean and needn't be a level. Weight in a distant band can pull a mark far out, and the centre too.", "Densities of states are of both spins, and are converged to about 5%, except beside narrow peaks and in dips. Those at the Fermi level are averaged over about 0.1 eV, so beside a steep edge they take in its tail.", "The rest of the states lies in shells that aren't named, such as most elements' outer s, or in no orbital, as between the atoms. Most metals' empty p shells aren't projected on, so their neighbours' counts and shares take in part of that weight.", "The d shell of La is wide enough to take in part of the neighbours' states, so its weight in the filled states and at the Fermi level can be too high.", "The f shell of La is empty in the free atom, so its count is mixed in from other states, and its weight in the filled states and at the Fermi level depends much on the projection."], "caution": "The crystal's structure or ground state is in some doubt; see the notes after the results.", "structure": {"cell": {"a": 13.467, "b": 4.231, "c": 6.746}, "sites": [["La", "4c", 0.0142, 0.25, 0.2373], ["La", "4c", 0.2415, 0.25, 0.9066], ["Ru", "4c", 0.3647, 0.25, 0.593]], "relaxed_in": "r²SCAN", "starting_structure": "a calculated one from the Alexandria database"}, "values": {"filled_shells": {"La 5d": {"electrons_per_atom": 2.0, "centre_eV": -1.71, "lower_mark_eV": -2.8, "upper_mark_eV": -0.4}, "La 4f": {"electrons_per_atom": 0.2, "centre_eV": -1.7, "lower_mark_eV": -2.5, "upper_mark_eV": -0.6}, "Ru 4d": {"electrons_per_atom": 7.4, "centre_eV": -1.98, "lower_mark_eV": -2.7, "upper_mark_eV": -1.3}}, "states_at_the_fermi_level_per_eV_per_atom": 0.44, "mean_states_per_eV_per_atom_in_ranges_from_the_fermi_level": {"−1.5 to 0 eV": 0.93, "−0.3 to 0 eV": 0.43, "0 to 0.3 eV": 0.6, "0 to 1.5 eV": 1.17}, "shares_at_the_fermi_level_percent": {"La 5d": 65, "Ru 4d": 10, "La 4f": 5, "the rest": 20}, "states_at_the_fermi_level_per_eV_per_atom_of_its_element": {"La 5d": 0.42, "La 4f": 0.032, "Ru 4d": 0.13}}, "ground_state": {"method": "r²SCAN", "program": "our DFT code", "energy_above_hull_meV_per_atom": 37, "magnetic_order": "none"}, "notes_on_the_results": {"notes": ["Within 1.5 eV of the Fermi level the density of states, per eV and atom and averaged over about 0.1 eV, is highest (2.56) at the lower end of that range. Within 1.5 eV of the Fermi level it is lowest (0.39) at −0.05 eV.", "The remaining notes are on the crystal's structure and ground state.", "The crystal's relaxation moved far from the starting structure.", "The crystal lies 37 meV per atom above another structure of this formula, one from OQMD in space group Pnma too but with its atoms arranged differently."]}, "run_times": {"this_property": ["Our DFT code, r²SCAN single point with density of states (12 atoms, 162 k-points, 800-point k-mesh for the density of states): 96 s on 16 vCPUs (Intel Xeon)."]}}